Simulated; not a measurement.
{"formula": "Nb6CoSn2", "space_group": "P-62m", "property": "electric field gradients and quadrupole couplings", "method": {"name": "r²SCAN", "program": "dft", "known_error": "In our tests on 74 crystals, none a known magnet or with a U, 83 quadrupole couplings lay typically 10% from the measured ones, but small ones can be far off, and in four salts with nearly degenerate d orbitals Fe's Mössbauer splittings were mostly 1.6 to 3 times too large."}, "notes": ["The gradients are for atoms at rest. Vzz is the tensor's principal value of largest size. A coupling is the size of eQVzz/h, for the isotope's tabulated quadrupole moment Q (Stone, IAEA, INDC(NDS)-0833, 2021). A site's number counts its element's sites in the structure's order.", "Spin–orbit coupling is left out, which can move the gradients at and beside Sn. In our tests it moved some heavy elements' by next to nothing, and Bi's in Bi₂Se₃ by over half.", "The gradients are those of the magnetic state, whose order, uneven filling of the orbitals or slight distortion can give a site a gradient or an asymmetry that the structure's symmetry forbids. Where it makes a site's atoms differ, the largest is given. An NQR line leaves out the hyperfine field of that order, which would split it.", "The remaining notes are on the crystal's structure and ground state.", "r²SCAN puts the magnetic metals Cr, Fe and Co too low in energy beside many of their compounds, so one that has been made can seem unstable, most of all where that element is among its competing phases."], "caution": "Some of these results are doubtful; see the notes after them.", "structure": {"cell": {"a": 7.413, "c": 3.449}, "sites": [["Nb", "3f", 0.3864, 0, 0], ["Nb", "3g", 0.759, 0, 0.5], ["Co", "1a", 0, 0, 0], ["Sn", "2d", "1/3", "2/3", 0.5]], "relaxed_in": "r²SCAN", "starting_structure": "a calculated one from the Alexandria database"}, "values": {"sites": {"Nb1": {"Vzz_1e21_V_per_m2": 7.94, "asymmetry": 0.0, "Vzz_axis": "at right angles to c", "isotope": "93Nb", "quadrupole_coupling_size_MHz": 61.4, "highest_NQR_line_MHz": 10.2}, "Nb2": {"Vzz_1e21_V_per_m2": -2.04, "asymmetry": 0.13, "Vzz_axis": "along c", "isotope": "93Nb", "quadrupole_coupling_size_MHz": 15.8, "highest_NQR_line_MHz": 2.63}, "Co": {"Vzz_1e21_V_per_m2": 0.59, "asymmetry": 0.0, "isotope": "59Co", "quadrupole_coupling_size_MHz": 6.03, "highest_NQR_line_MHz": 1.29}, "Sn": {"Vzz_1e21_V_per_m2": 11.4, "asymmetry": 0.0}}}, "ground_state": {"method": "r²SCAN", "program": "dft", "energy_above_hull_meV_per_atom": 104, "magnetic_order": "antiferromagnetic"}, "notes_on_the_results": {"notes": ["By Löwdin's projections, Nb1's d orbitals hold 4.39 electrons, and dxy + dx²−y² − (dxz + dyz)/2 − dz² is +0.11, with z along the axis of Vzz; Nb2's d orbitals hold 4.29 electrons, and dxy + dx²−y² − (dxz + dyz)/2 − dz² is −0.08, with z along the axis of Vzz. These counts move charge from anions to cations, so they compare only between sites with like neighbours, and to about 0.03 electron. A positive imbalance makes Vzz more positive, but uneven p orbitals, which aren't counted, often outweigh it.", "At Co and Sn, a coarser mesh of k-points may change the gradient by up to a quarter, or by 0.04 × 10²¹ V/m² where it is small.", "The remaining notes are on the crystal's structure and ground state.", "DFT often gives a metal weak moments that the real one lacks, so this one's may not be real."]}, "run_times": {"this_property": ["r²SCAN single point with electric field gradients, 2 runs (18 atoms, spin-polarised): 42 s (7×7×7 k-mesh) and 85 s (9×9×9 k-mesh) on 16 vCPUs (AMD EPYC).", "r²SCAN single point (18 atoms, 7×7×7 k-mesh, spin-polarised): 56 s on 16 vCPUs (AMD EPYC).", "Together these used 49 vCPU-minutes."]}}